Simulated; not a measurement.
{"formula": "K2SnO3", "space_group": "Pnma", "property": "spin–orbit splittings at the band edges", "method": {"name": "r²SCAN with spin–orbit coupling", "program": "dft", "known_error": "In our tests on 11 semiconductors with no atom heavier than tellurium, r²SCAN's split-off energies were typically 5% under the measured ones (in Carrier and Wei, arXiv:cond-mat/0403409), while its gaps are usually too narrow, and its spin splittings have had only one test against measurement (Sakano et al., arXiv:1205.3005)."}, "notes": ["The bands, and so the gap, were made self-consistent with spin–orbit coupling, with no atom moved.", "The crystal has an inversion, which with time reversal keeps every level twofold, so no band's spins are split.", "The remaining notes are on the crystal's structure and ground state.", "The gap in r²SCAN is typically 20 to 30% too narrow, by our tests."], "values": {"r²SCAN_gap_without_the_coupling_eV": 2.91, "r²SCAN_gap_with_the_coupling_eV": 2.91, "valence_top_at": "Γ", "conduction_bottom_at": "Γ", "valence_spin_splitting_meV": 0, "valence_spin_splitting_coefficient_α_eV_Å": 0, "conduction_spin_splitting_meV": 0, "conduction_spin_splitting_coefficient_α_eV_Å": 0}, "structure": {"cell": {"a": 5.756, "b": 10.344, "c": 7.035}, "sites": [["K", "8d", 0.2334, 0.0879, 0.1135], ["Sn", "4c", 0.2683, 0.25, 0.6602], ["O", "4c", 0.3401, 0.25, 0.392], ["O", "8d", 0.0075, 0.1207, 0.7262]], "relaxed_in": "r²SCAN", "starting_structure": "a measured one from the Crystallography Open Database"}, "ground_state": {"method": "r²SCAN", "program": "dft", "energy_above_hull_meV_per_atom": 0, "magnetic_order": "none"}, "notes_on_the_results": {"notes": ["Without the coupling, neither edge is a threefold level that lies clear of the other bands, so no split-off energy is given."]}, "run_times": {"this_property": ["r²SCAN+SOC single point with band energies (24 atoms, 24 k-points, with a search for the band edges over many further k-points): 22 s on 16 vCPUs (AMD EPYC)."]}}